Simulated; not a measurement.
{"subject": "Segregation of P in place of Si to the coincidence interface of C54 TiSi2(001) with Ru(0001)", "series": ["Guests in place of Si at the coincidence interface of C54 TiSi2(001) with Ru(0001), in which the guest changes", "P in place of Si at the interfaces of TiSi2 (C54), in which the other material or the faces that meet changes"], "method": "Plane-wave PAW r²SCAN, at a cutoff of 450 eV, with no spin–orbit coupling, zero-point energy or entropy. The periodic cell has 132 sites and one guest for every 0.79 nm² of the interface, 9.5 Å from its images. Its size is fixed, and its second interface, whose atoms are held, is 14.9 Å away across the TiSi2. The learned potential PET-MAD proposed forms at the interface from 35 starts. r²SCAN relaxed 4 of those forms, mostly the likeliest to be lowest. The perfect crystal, in a cell of 96 sites, was searched likewise. Throughout, the perfect crystal included, the guest replaces one Si atom. It may prefer another sort of site, which isn't compared here. A guest beside a vacancy wasn't tried, and a large one may lie lower there. Nor was it tried on the sites of the Ru or inside that, where it may lie lower. Relaxations ran to 0.015 eV/Å, looser than the program's default, on 6 k-points with a Gaussian smearing of 0.25 eV. Each energy is a single point on 31 k-points, at a smearing of 0.15 eV, with a search for lower electronic states, extrapolated to no smearing. In those the program solves a few k-points and interpolates to the rest, which isn't its default, and the search's trials take a coarser mesh. The other cells' meshes are about as dense. The other methods are such single points on r²SCAN's lowest structures, scaled to their own volume of TiSi2: PBEsol (360 eV, lengths × 0.996) and RPBE (360 eV, lengths × 1.0114). Neighbours are an element's atoms up to 1.25 times as far as its nearest. A segregation energy is a form's energy less that of the guest's lowest form in the perfect crystal, so a negative one means that the interface binds it. Whether the guest would dissolve or precipitate isn't tested.", "known_errors": "In our tests on 6 cases at interfaces, twice the area moved the lowest segregation energy by 0.04 eV on average (8% of the mean size, and at most 0.11 eV), and the change in the work of separation by 0.07 eV on average (8% of the mean size, and at most 0.18 eV). Harder searches on other potentials found a form over 0.05 eV lower, in the bulk or at the interface, in none of 20 random cases, and on the faces in 4 of 20. None of those tests had a compound wire or SiO2. ", "lab_check": "Too few measurements could be compared to pass or fail our segregation energies at interfaces. Against the only one, a loosely measured enthalpy at Al's interface with Al₂O₃, r²SCAN bound the guest too weakly, by 57% of the measured size.", "clean_interface": {"method": "r²SCAN", "surface_cells_of_wire_and_partner": [1, 3], "angle_between_their_shortest_lattice_vectors_deg": 29.9, "wire_strain_percent": 0, "partner_principal_strains_percent": [2.0, 1.4], "wire_thickness_A": 14.9, "partner_thickness_A": 8.4, "wire_atoms_in_a_full_layer": 12, "wire_atoms_added_at_the_interface": 0, "wires_outer_layers": [{"atoms": 12, "spacing_from_the_partners_first_layer_A": 1.99}], "pairs_across_the_interface": {"Si-Ru": {"shortest_A": 2.45, "within_3.08_A": {"pairs_per_nm2": 30.5, "mean_A": 2.51}}, "Ti-Ru": {"shortest_A": 2.61, "within_3.67_A": {"pairs_per_nm2": 15.3, "mean_A": 2.63}}}, "work_of_separation_J_m2": 4.92, "work_of_parting_one_layer_within_the_wire_J_m2": 3.43, "found_by": "learned potentials' searches over translations and the number of the wire's formula units, with the lowest forms relaxed in r²SCAN. The orientation and termination were chosen, and the interface was kept sharp."}, "in_the_perfect_crystal": [{"form": "in place of Si", "r²SCAN": {"site_without_the_guest": {"neighbours": "5 Si at a mean 2.66 Å and 5 Ti at a mean 2.67 Å", "Voronoi_volume_A3": 13.9}, "guest_to_neighbours_A": {"Ti": [2.5, 2.5, 2.69, 2.69, 2.76], "Si": [2.53, 2.54, 2.66, 2.88, 2.88]}, "guest_Voronoi_volume_A3": 13.9, "largest_move_of_the_host_A": 0.07, "guest_Bader_charge_e": -1.16}}], "at_the_interface": [{"form": "in place of Si, 3.2 Å from the plane (the roomiest site)", "such_places_per_nm2": 5.09, "r²SCAN": {"site_without_the_guest": {"neighbours": "5 Si at a mean 2.69 Å and 5 Ti at a mean 2.66 Å", "Voronoi_volume_A3": 14.1}, "guest_to_neighbours_A": {"Ti": [2.47, 2.47, 2.67, 2.69, 2.78], "Si": [2.49, 2.64, 2.78, 2.87, 2.9]}, "guest_Voronoi_volume_A3": 14.1, "largest_move_of_the_host_A": 0.08, "guest_Bader_charge_e": -1.18, "segregation_energy_eV": -0.07}}, {"form": "in place of Si, 3.2 Å from the plane", "such_places_per_nm2": 5.09, "r²SCAN": {"site_without_the_guest": {"neighbours": "5 Ti at a mean 2.66 Å and 5 Si at a mean 2.68 Å", "Voronoi_volume_A3": 14.1}, "guest_to_neighbours_A": {"Ti": [2.47, 2.48, 2.66, 2.71, 2.76], "Si": [2.5, 2.65, 2.73, 2.85, 2.9]}, "guest_Voronoi_volume_A3": 14.0, "largest_move_of_the_host_A": 0.09, "guest_Bader_charge_e": -1.17, "segregation_energy_eV": -0.04}}, {"form": "in place of Si, 0.9 Å from the plane (the tightest site)", "such_places_per_nm2": 5.09, "r²SCAN": {"site_without_the_guest": {"neighbours": "3 Ru at a mean 2.51 Å, 4 Ti at a mean 2.72 Å and 5 Si at a mean 2.82 Å", "Voronoi_volume_A3": 13.6}, "guest_to_neighbours_A": {"Ru": [2.38, 2.44, 2.48], "Ti": [2.53, 2.64, 2.64, 2.89], "Si": [2.67, 2.85, 2.87, 2.94, 3.28]}, "guest_Voronoi_volume_A3": 13.6, "largest_move_of_the_host_A": 0.1, "guest_Bader_charge_e": -0.78, "segregation_energy_eV": 0.37}}, {"form": "in place of Si, 0.9 Å from the plane", "such_places_per_nm2": 5.09, "r²SCAN": {"site_without_the_guest": {"neighbours": "3 Ru at a mean 2.51 Å, 4 Ti at a mean 2.72 Å and 5 Si at a mean 2.82 Å", "Voronoi_volume_A3": 13.6}, "guest_to_neighbours_A": {"Ru": [2.4, 2.43, 2.55], "Ti": [2.56, 2.66, 2.7, 2.78], "Si": [2.71, 2.78, 2.82, 2.92, 3.3, 3.38]}, "guest_Voronoi_volume_A3": 13.7, "largest_move_of_the_host_A": 0.09, "guest_Bader_charge_e": -0.79, "segregation_energy_eV": 0.4}}], "lowest_form": {"segregation_energy_eV": {"r²SCAN": -0.07, "PBEsol": -0.04, "RPBE": -0.07}, "agreement": "In r²SCAN and RPBE the interface binds the guest. In PBEsol the value is within 0.05 eV of zero. They span 0.03 eV, or 43% of the largest."}, "cohesion": {"method": "The cell is parted between its two materials by 13 Å of vacuum, with a dipole correction, and relaxed. The change in the work of separation is the guest's energy on the faces less that in its lowest form at the interface (Rice and Wang's measure), so a positive one strengthens it and a negative one embrittles it. This is ideal brittle parting, with no plasticity, and it matters only as far as the guest gathers there. r²SCAN relaxed 5 of the potential's forms on the faces. The two materials stay joined at the cell's second interface.", "lab_check": "This sort missed its lab check, of the sign of a guest's effect on adhesion. With the guest in the lowest form that counted on either face, r²SCAN (in some cases r²SCAN+rVV10) had the right sign in 12 of 13 cases where it lowers a measured adhesion, and in 6 of 11 where it raises one (3 of 11 before we found values on oxides' faces unsound, and stopped counting them). With the guest kept on the wire's face those were 9 of 13 and 9 of 11. Most of the measurements are loose, and a bare face can be far more reactive than a real one.", "with_the_guest_on_the_face_of_the_wire": {"form": "in place of Si, 0.5 Å beyond the outermost plane of the face of TiSi2", "r²SCAN": {"site_without_the_guest": {"neighbours": "4 Si at a mean 2.68 Å and 4 Ti at a mean 2.71 Å"}, "guest_off_that_site_A": 0.94, "guest_to_neighbours_A": {"Si": [2.2], "Ti": [2.5, 2.51, 2.6]}, "largest_move_of_the_host_A": 0.43, "guest_Bader_charge_e": -1.44, "change_in_work_function_eV": 0.22, "segregation_energy_eV": -0.42}, "change_in_work_of_separation_eV_per_guest": {"r²SCAN": -0.36, "PBEsol": -0.03, "RPBE": -0.36}, "at_this_coverage": {"r²SCAN": {"J_m2": -0.07, "percent_of_the_clean_work": -1.5}}, "agreement": "In r²SCAN and RPBE it lowers the work of this parting, which may not be the easiest. In PBEsol the value is within 0.05 eV of zero. They span 0.33 eV, or 92% of the largest."}, "with_the_guest_on_the_face_of_the_other_material": "No form there counted, so there's no value, though that parting may be the easier one.", "notes_on_the_results": {"doubts": ["The clean TiSi2 parts more easily within itself, so this isn't where the joint would break, and its own atoms may also gain by staying on the other face."]}}, "structure": {"about": "The lowest form at the interface, relaxed in r²SCAN, in Å, from the guest outwards. The interface is normal to z.", "cell": [[9.515, 0.0, 0.0], [4.715, 8.265, 0.0], [-1.969, -2.081, 23.231]], "atoms": "P 0.00 0.00 0.00; Ti -0.01 1.36 2.06; Ti 1.25 -0.63 -2.04; Si -1.09 0.78 -2.10; Si -2.29 -1.31 0.05; Ti 0.09 -2.66 0.08; Ti -2.29 1.40 0.08; Ti 2.40 1.39 0.08; Si 0.01 -1.48 2.35; Si 2.55 -1.32 0.06; Si 0.09 2.90 0.05; Si -1.17 -2.07 -2.09; Si 1.22 2.11 -2.09; Si 2.37 0.03 2.31; Si -2.43 0.04 2.30; Ti -3.49 -0.64 -2.08; Si 1.31 -3.36 -2.07; Ti -2.38 -2.72 2.13; Ti 2.37 -2.73 2.13; Ti -1.14 3.49 -2.09; Ru -0.86 -0.05 4.17; Si -2.36 2.70 2.30; Si 2.36 2.71 2.30; Si 3.67 0.77 -2.07; Ti -1.11 -0.64 -4.21; Si 1.29 0.75 -4.20; Si 3.63 -2.05 -2.08; Si -0.02 -4.10 2.29; Ru 1.48 1.31 4.27; Si -4.72 0.00 0.05; Ru 1.53 -1.45 4.24; Si -2.37 4.12 0.04; Si 2.41 4.12 0.04; Si 1.24 -2.03 -4.20; Si -1.16 2.11 -4.22; Ru -0.87 2.68 4.22; Ru -0.87 -2.84 4.29; Si -3.44 -3.37 -2.08; Ti 4.74 1.42 2.13; Ti -4.67 -2.72 0.09; Ti 3.63 3.49 -2.08; Si -4.74 -1.41 2.31; Si -3.47 0.76 -4.21; Si -1.06 -3.38 -4.22; Ru -3.24 -1.45 4.24; Ru -3.27 1.31 4.28; Si 4.83 2.83 0.05; Ti 3.65 -0.64 -4.21; Ti 1.24 3.49 -4.22; Ru 3.90 -0.06 4.20; Si -3.51 -2.03 -4.21; Si 3.60 2.10 -4.21; Ru 1.53 -4.20 4.18; Ru 3.88 2.68 4.24; Si 0.12 -1.31 -6.34; Ru -0.09 1.31 6.34; Ti 0.07 1.43 -6.34; Ru -0.08 -1.44 6.37; Si 5.96 2.09 -2.07; Si -4.77 -4.10 2.31; Ru -3.22 -4.19 4.20; Si -2.35 0.03 -6.35; Ru 2.30 -0.05 6.37; Si 2.41 0.03 -6.34; Ru -2.45 -0.06 6.37; Ti -2.29 -2.71 -6.34; Ru 2.28 2.68 6.37; Si -2.28 2.82 -6.34; Ti 2.47 -2.70 -6.33; Ru 2.31 -2.82 6.35; Ru -2.47 2.69 6.36; Ru -2.45 -2.82 6.36; Si 2.48 2.82 -6.34; Si 0.01 4.17 -6.35; Ru -5.63 -2.82 4.28; Ru -0.05 -4.20 6.38; Si -5.83 -3.38 -4.21; Si -4.63 -1.31 -6.34; Ru 4.67 1.31 6.35; Ti 4.83 1.43 -6.34; Ti 6.00 3.50 -4.20; Ru -4.83 -1.45 6.37; Si 0.02 0.04 -8.46; Ru -0.87 -0.06 8.43; Ru 1.51 -1.44 8.43; Ru 1.49 1.31 8.46; Si -2.25 -1.32 -8.47; Ru -0.88 2.69 8.44; Ti 0.08 -2.70 -8.50; Si 0.10 2.81 -8.47; Ti -2.32 1.43 -8.50; Si 2.50 -1.32 -8.47; Ti 2.44 1.43 -8.50; Ru -0.87 -2.82 8.46; Si 4.77 4.16 -6.35; Ru -4.81 -4.19 6.37; Ru -3.24 -1.44 8.44; Ru -3.27 1.31 8.46; Ru 3.89 -0.06 8.44; Ru 1.53 -4.20 8.44; Ru 3.87 2.69 8.44; Si 4.77 0.04 -8.46; Si 2.37 4.18 -8.46; Ru -3.22 -4.20 8.43; Ti -4.68 -2.70 -8.50; Si 4.86 2.81 -8.47; Ru -5.63 -2.82 8.46; Ru -0.08 -1.45 10.53; Ti 1.21 -0.72 -10.55; Ru -0.08 1.32 10.61; Si -1.22 0.71 -10.73; Ru 2.30 -0.05 10.58; Ru -2.46 -0.05 10.58; Si 1.20 2.01 -10.72; Si -1.16 -2.12 -10.72; Ru 2.27 2.69 10.53; Ru -2.48 2.69 10.53; Ti -1.19 3.41 -10.55; Ti -3.55 -0.72 -10.55; Ru 2.32 -2.81 10.61; Ru -2.44 -2.81 10.61; Si 3.54 0.71 -10.73; Ru -0.06 -4.18 10.58; Si 3.60 -2.12 -10.72; Ti 3.57 3.41 -10.55; Ru 4.68 1.32 10.61; Ru -4.84 -1.45 10.53; Si 1.14 4.84 -10.73; Si 7.13 4.18 -8.46; Ru -4.82 -4.18 10.58; Si 5.95 2.01 -10.72; Si 5.90 4.84 -10.73"}, "run_times": ["relaxations with the learned potential PET-MAD, which propose the guest's sites, 3 runs (96 to 132 atoms): 110 to 141 s each on 16 vCPUs (AMD EPYC, Intel Xeon).", "r²SCAN relaxation, 15 runs (96 to 132 atoms): 79 to 1,619 s each on 8 vCPUs (AMD EPYC, Intel Xeon).", "r²SCAN single point, with a search for lower electronic states, in the DFT code, 2 runs (96 atoms): 330 to 1,074 s each on 8 vCPUs (AMD EPYC, Intel Xeon).", "PBEsol stresses of the perfect crystal, for its lattice, in the DFT code (6 atoms): 76 s on 16 vCPUs (AMD EPYC).", "PBEsol single point, with a search for lower electronic states, in the DFT code, 2 runs (96 atoms): 216 to 245 s each on 8 vCPUs (AMD EPYC, Intel Xeon).", "RPBE stresses of the perfect crystal, for its lattice, in the DFT code (6 atoms): 59 s on 16 vCPUs (AMD EPYC).", "RPBE single point, with a search for lower electronic states, in the DFT code, 2 runs (96 atoms): 179 to 357 s each on 8 vCPUs (AMD EPYC, Intel Xeon).", "r²SCAN single point, with a search for lower electronic states, in the DFT code, 5 runs (132 atoms): 632 to 1,234 s each on 16 vCPUs (AMD EPYC, Intel Xeon).", "PBEsol single point, with a search for lower electronic states, in the DFT code, 3 runs (132 atoms): 20 to 35 s each on one H100.", "PBEsol single point, with a search for lower electronic states, in the DFT code, 2 runs (132 atoms): 18 to 25 s each on one H200.", "RPBE single point, with a search for lower electronic states, in the DFT code, 3 runs (132 atoms): 18 to 42 s each on one H100.", "RPBE single point, with a search for lower electronic states, in the DFT code (132 atoms): 291 s on 16 vCPUs (AMD EPYC).", "r²SCAN single point, with a search for lower electronic states, in the DFT code (132 atoms): 56 s on one H200.", "r²SCAN single point, with a search for lower electronic states, in the DFT code, 2 runs (132 atoms): 60 to 63 s each on one H100.", "RPBE single point, with a search for lower electronic states, in the DFT code (132 atoms): 22 s on one H200."]}